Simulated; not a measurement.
{"formula": "Y5Sb3", "space_group": "P6_3/mcm", "property": "surface energy and work function", "of": {"face": "(1 0 -1 1)", "termination": "half a plane of Y, with Sb at 0.68 Å beneath it as cut"}, "method": {"name": "r²SCAN+rVV10 on a slab", "program": "dft", "known_error": "In our r²SCAN tests on four faces of Fe and Ni, work functions were 0.25 to 1.0 eV too low, and Fe's mean surface energy matched measurement; other magnets' are untested."}, "notes": ["The slab was started in the crystal's magnetic order, and no other was tried at the face.", "The surface stress is rough: in our test on one face of a metal, it went from 0.8 to 1.9 N/m with the mesh and the thickness.", "The cut leaves half of one plane on each side, and a face that ends in a whole plane can have very different values.", "The cut breaks 20.1 Y–Y (3.15 to 3.86 Å) and 17.9 Y–Sb (3.04 to 3.39 Å) bonds per nm², for the two new faces together.", "The slab is bare and stoichiometric. A learned potential (PET-OMat) chose its cut and starting positions, from which r²SCAN+rVV10 relaxed it. A reconstruction may have been missed, and no other thickness was tried.", "The values leave out spin–orbit coupling."], "caution": "The crystal's structure or ground state is in some doubt; see the notes after the results.", "values": {"surface_energy_J_per_m2": 1.19, "work_function_eV": 3.11, "tensile_surface_stress_averaged_over_directions_N_per_m": 1.1, "outer_atoms_move_out_from_slab_middle_A": {"Y": -0.34}}, "structure": {"cell": {"a": 8.953, "c": 6.298}, "sites": [["Y", "4d", "1/3", "2/3", 0], ["Y", "6g", 0.2485, 0, 0.25], ["Sb", "6g", 0.6125, 0, 0.25]], "relaxed_in": "r²SCAN+rVV10", "starting_structure": "a calculated one from the Materials Project", "slab": {"atoms": 48, "thickness_A": 14.7, "surface_cell": {"a": 8.95, "b": 10.95, "gamma": 65.9}}}, "ground_state": {"method": "r²SCAN+rVV10", "program": "dft", "energy_above_hull_meV_per_atom": 0, "magnetic_order": "ferromagnetic", "kind_of_order_is_decided_in_this_method": false}, "notes_on_the_results": {"notes": ["Another cut of this face gives 1.2 J/m², as the mean of its two sides.", "The remaining notes are on the crystal's structure and ground state.", "Learned potentials relaxed some other structures of this formula and put them higher, and DFT didn't calculate them, so one may still be lower.", "The magnetic order is undecided, since the lowest states are too close to rank with confidence. DFT often gives a metal weak moments that the real one lacks, so this one's may not be real."]}, "run_times": {"this_property": ["The learned potential PET-OMat, first guess at the structure, which DFT may not use (16 atoms): 9 s on 4 vCPUs (AMD EPYC).", "The learned potential PET-OMat, screening and relaxations of candidate slabs, 3 runs (at most 96 atoms): from 50 s (1 face) to 4.2 min (11 faces) on 16 vCPUs (AMD EPYC), summing to 6.4 min.", "r²SCAN+rVV10 relaxation in a fixed cell, 5 runs (spin-polarised, cell with vacuum, 5 steps): from 63 s (32 atoms, 25 k-points) to 12 min (48 atoms, 20 k-points) on 16 vCPUs (AMD EPYC), summing to 22 min.", "r²SCAN+rVV10 single point, 8 runs (spin-polarised): from 37 s (16 atoms, 539 k-points) to 14 min (48 atoms, 35 k-points, cell with vacuum) on 16 vCPUs (AMD EPYC), summing to 32 min.", "Together these used 16 vCPU-hours.", "These runs were for 5 cuts of its faces together."]}}